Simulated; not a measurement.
{"formula": "Sr2Ga3Si", "space_group": "Fmmm", "property": "plasma frequency and Fermi velocity", "method": {"name": "r²SCAN", "program": "The DFT code and BoltzTraP2 26.3.1", "known_error": "In our tests on 28 metals, its plasma frequencies missed the measured ones by 13% in the median and were mostly too high, most of all in the magnets Fe and FeSn, at 1.7 and 2.6 times the measured."}, "notes": ["BoltzTraP2 interpolated the bands from 129 irreducible k-points. The sums over the Fermi surface are at 300 K, without spin–orbit coupling. The plasma frequency is Drude's, unscreened. All electrons are taken to have one mean free path λ, which isn't calculated. Correlations that make electrons heavier are left out."], "structure": {"cell": {"a": 8.498, "b": 9.508, "c": 14.72}, "sites": [["Sr", "8f", 0.25, 0.25, 0.25], ["Sr", "8h", 0, 0.2465, 0], ["Ga", "8i", 0, 0, 0.3326], ["Ga", "16n", 0.249, 0, 0.0839], ["Si", "8i", 0, 0, 0.1671]], "relaxed_in": "r²SCAN", "starting_structure": "a calculated one from the Open Quantum Materials Database"}, "values": {"plasma_frequency_eV": 2.42, "rms_fermi_velocity_1e5_m_per_s": 4.82, "resistivity_times_mean_free_path_1e-16_ohm_m2": 43.4, "lowest_plasma_frequency_eV": 2.01, "highest_plasma_frequency_eV": 2.66, "resistivity_times_mean_free_path_along_best_axis_1e-16_ohm_m2": 38.6, "resistivity_times_mean_free_path_along_worst_axis_1e-16_ohm_m2": 54.0}, "ground_state": {"method": "r²SCAN", "program": "dft", "energy_above_hull_meV_per_atom": 0, "magnetic_order": "none"}, "notes_on_the_results": {"notes": ["The plasma frequency is 2.66 eV along a, 2.55 along c and 2.01 along b, with a root mean square of 2.42. On their own k-mesh, these sums have 0.24 states per eV and atom at the Fermi level.", "The resistivity times λ is 38.6 × 10⁻¹⁶ Ω m² along a, 40.5 along c and 54.0 along b, with a harmonic mean of 43.4."]}, "run_times": {"this_property": ["r²SCAN single point with band energies, 3 runs (12 atoms, 144 k-points): from 15 s (bands at 129 k-points) to 21 s (bands at 320 k-points) on 16 vCPUs (AMD EPYC), summing to 56 s.", "BoltzTraP2, band interpolation and Boltzmann transport, 2 runs (12 atoms, 5 bands): 4 s (58 irreducible k-points) and 4 s (129 irreducible k-points) on 4 vCPUs (AMD EPYC).", "Together these used 15 vCPU-minutes."]}}